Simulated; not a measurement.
{"formula": "LaV3O9", "space_group": "P2_1/m", "property": "core-level shift in X-ray photoemission", "of": {"line": "O 1s", "reference": "IrO₂, in space group 136"}, "method": {"name": "r²SCAN without spin–orbit coupling, with a core electron taken out of one atom in a supercell of 78 atoms, and the valence electrons relaxed (ΔSCF). Our own script subtracts the reference crystal's result", "program": "VASP 6.6.1, with our DFT code and pydefect 0.10.1 for a charged supercell's images", "known_error": "In our tests on 16 lines of oxides with a gap, 11 shifts were 0.4 to 1.5 eV above the measured ones, by 1.1 on average, and the others, which were Ti's and those of the narrow-gap Bi₂O₂Se, were up to 0.8 below them."}, "notes": ["The hole leaves the supercell charged. The screening part includes a correction of +0.46 eV for its periodic images, with the electrons' permittivity of 4.0 to 4.6 that our DFT code gives in r²SCAN.", "Counted from the valence band's top, as the known error's measurements of such crystals are too, a shift tells as much of that top as of the atom's charge. Counted from the Fermi level, as most spectra are, the line would lie higher by up to that top's real distance from the conduction band. The top is r²SCAN's, whose error differs between kinds of state, so a small shift between two crystals with unlike tops may be the functional's.", "The sites of O are numbered as the structure lists them, and a value without a site is the mean over its atoms.", "A positive shift is a higher binding energy than the reference's. The initial-state part is from the level's depth in the ground state, and the screening part is positive where the hole is screened less well than in the reference. Satellites, vibrations and surfaces are left out.", "The level's depth is from the crystal's own cell, and the screening part from two runs of the supercell with the same settings, with the hole and without. There the hole's atom is a species of its own, and the others may have softer PAW files.", "The reference was calculated at its measured structure.", "The remaining notes are on the crystal's structure and ground state.", "In our tests on thirteen oxides of pentavalent V, the gap in r²SCAN was from 13% narrower than the measured one to 30% wider, and more often wider."], "structure": {"cell": {"a": 4.974, "b": 9.489, "c": 7.44, "beta": 100.25}, "sites": [["La", "2e", 0.0784, 0.25, 0.0009], ["V", "2e", 0.7358, 0.25, 0.3487], ["V", "4f", 0.4441, 0.5725, 0.3011], ["O", "2e", 0.0654, 0.25, 0.3532], ["O", "2e", 0.6141, 0.25, 0.125], ["O", "2e", 0.7165, 0.25, 0.723], ["O", "4f", 0.2227, 0.0089, 0.1442], ["O", "4f", 0.2817, 0.1096, 0.7815], ["O", "4f", 0.3883, 0.5926, 0.5598]], "relaxed_in": "r²SCAN", "starting_structure": "a calculated one from the Materials Project"}, "values": {"binding_energy_from_the_valence_band_top_eV": 528.01, "binding_energy_shift_eV": -1.99, "initial_state_part_eV": -3.15, "screening_part_eV": 1.16, "binding_energy_from_the_valence_band_top_by_site_eV": {"O1": 527.99, "O2": 528.27, "O3": 527.99, "O4": 527.85, "O5": 527.75, "O6": 528.33}, "binding_energy_shift_by_site_eV": {"O1": -2.01, "O2": -1.73, "O3": -2.01, "O4": -2.15, "O5": -2.25, "O6": -1.67}, "initial_state_part_by_site_eV": {"O1": -3.13, "O2": -2.93, "O3": -3.21, "O4": -3.24, "O5": -3.34, "O6": -2.95}, "screening_part_by_site_eV": {"O1": 1.12, "O2": 1.2, "O3": 1.2, "O4": 1.09, "O5": 1.09, "O6": 1.28}, "counted_from": "the valence band's top", "reference_counted_from": "the Fermi level"}, "ground_state": {"method": "r²SCAN", "program": "our DFT code", "energy_above_hull_meV_per_atom": 14, "magnetic_order": "none"}, "run_times": {"this_property": ["Our DFT code, r²SCAN DFPT permittivity and Born charges with their ground state (26 atoms, 63 k-points, 63-point k-mesh for the density and further k-points of its own for the field's response): 25 s on 16 vCPUs (AMD EPYC).", "pydefect, image-charge correction: 1 s on 4 vCPUs (AMD EPYC).", "Its runs, timed or not, include those on its reference."]}}